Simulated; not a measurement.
{"formula": "Y6TeSe2S3", "space_group": "C2/m", "property": "plasma frequency and Fermi velocity", "method": {"name": "r²SCAN", "program": "The DFT code and BoltzTraP2 26.3.1", "known_error": "In our tests on 28 metals, its plasma frequencies missed the measured ones by 13% in the median and were mostly too high, most of all in the magnets Fe and FeSn, at 1.7 and 2.6 times the measured."}, "notes": ["BoltzTraP2 interpolated the bands from 614 irreducible k-points. The sums over the Fermi surface are at 300 K, without spin–orbit coupling. The plasma frequency is Drude's, unscreened. All electrons are taken to have one mean free path λ, which isn't calculated. Correlations that make electrons heavier are left out."], "values": {"plasma_frequency_eV": 3.21, "rms_fermi_velocity_1e5_m_per_s": 5.47, "resistivity_times_mean_free_path_1e-16_ohm_m2": 28.1, "lowest_plasma_frequency_eV": 1.93, "highest_plasma_frequency_eV": 3.73, "resistivity_times_mean_free_path_along_best_axis_1e-16_ohm_m2": 21.3, "resistivity_times_mean_free_path_along_worst_axis_1e-16_ohm_m2": 65.3}, "structure": {"cell": {"a": 17.717, "b": 4.014, "c": 8.166, "beta": 104.39}, "sites": [["Y", "4i", 0.1605, 0, 0.5974], ["Y", "4i", 0.1779, 0, 0.0687], ["Y", "4i", 0.4944, 0, 0.2795], ["Te", "2a", 0, 0, 0], ["Se", "4i", 0.3322, 0, 0.6665], ["S", "2c", 0, 0, 0.5], ["S", "4i", 0.3354, 0, 0.17]], "relaxed_in": "r²SCAN", "starting_structure": "a calculated one from the Alexandria database"}, "ground_state": {"method": "r²SCAN", "program": "dft", "energy_above_hull_meV_per_atom": 26, "magnetic_order": "none"}, "notes_on_the_results": {"notes": ["The plasma frequency is 3.73 eV along b, 3.66 at 21° from [101] and 1.93 at 20° from [10−1], with a root mean square of 3.21. On their own k-mesh, these sums have 0.31 states per eV and atom at the Fermi level.", "The resistivity times λ is 21.3 × 10⁻¹⁶ Ω m² along b, 22.4 at 21° from [101] and 65.3 at 20° from [10−1], with a harmonic mean of 28.1."]}, "run_times": {"this_property": ["r²SCAN single point with band energies, 5 runs (12 atoms, 160 k-points): from 14 s (bands at 86 k-points) to 24 s (bands at 614 k-points) on 16 vCPUs (AMD EPYC), summing to 96 s.", "BoltzTraP2, band interpolation and Boltzmann transport, 3 runs (12 atoms, 7 bands): from 3 s (86 irreducible k-points) to 5 s (614 irreducible k-points) on 4 vCPUs (AMD EPYC), summing to 12 s.", "Together these used 26 vCPU-minutes."]}}